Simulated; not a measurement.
{"formula": "CaCl2", "space_group": "Pnnm", "property": "relaxed structure and ground state", "method": {"name": "vdW-DF-cx", "program": "VASP 6.6.1", "in_general": "The crystal is relaxed with density functional theory in VASP, a plane-wave PAW code, using vdW-DF-cx, a nonlocal van der Waals functional, with spin. DFT starts from a learned potential's guess (PET-MAD or PET-OMat) where that lies near the starting structure, and from the starting structure too where the guess goes far. A few collinear magnetic orders are tried wherever a moment survives, and the relaxation keeps the starting symmetry unless such an order lowers it. All this is at 0 K, for perfectly ordered crystals, without zero-point energy, spin–orbit coupling or a Hubbard U. VASP gives the energies, forces and stresses, and our own optimiser moves the atoms and the cell, with the stress corrected for the finite cutoff."}, "values": {"volume_Å3_per_atom": 27.36, "density_g_per_cm3": 2.24, "formation_energy_eV_per_atom": -2.589, "band_gap_eV": 5.5, "least_direct_gap_eV": 5.5, "magnetic_order": "none"}, "structure": {"cell": {"a": 6.16, "b": 6.458, "c": 4.127}, "sites": [["Ca", "2a", 0, 0, 0], ["Cl", "4g", 0.263, 0.3415, 0]], "relaxed_in": "vdW-DF-cx", "starting_structure": "a measured one from the Crystallography Open Database", "before_relaxation": {"space_group": "Pnnm", "cell": {"a": 6.24, "b": 6.43, "c": 4.2}, "sites": [["Ca", "2a", 0, 0, 0], ["Cl", "4g", 0.275, 0.325, 0]]}}, "measured": ["Measured at an unlisted temperature: a = 6.240 Å, b = 6.430 Å and c = 4.200 Å (Zeitschrift für Kristallographie 90, 374, 1935; COD 1011280). Cells that old were often given in kX units, and so may be 0.2% too short. The relaxed volume is 2.6% smaller. In the measured cell, the relaxed fractional coordinates put every atom within 0.13 Å of its measured place."], "notes_on_the_results": {"notes": ["Relaxed CaCl₂: space group Pnnm, 6 atoms in the primitive cell, 27.36 Å³ per atom, 2.24 g/cm³", "Neighbours: Ca has 6 Cl (4 at 2.73 and 2 at 2.74 Å) [CaCl₆ octahedron, angles 82 to 98°]. Cl has 3 Ca (2 at 2.73 and 1 at 2.74 Å).", "Formation energy: −2.589 eV per atom, from fcc Ca (space group Fm-3m) and Cl₂ molecules.", "Magnetism: no moments survive from a start with parallel spins.", "Band gap (vdW-DF-cx): 5.50 eV, direct, at Γ."]}, "run_times": {"this_calculation": ["VASP, vdW-DF-cx single point, 2 runs (6 atoms): 22 s (24 k-points, spin-polarised, light settings) and 30 s (128 k-points) on 16 vCPUs.", "The learned potential PET-OMat, finite-difference Hessian to precondition DFT's relaxation (6 atoms): 9 s on 4 vCPUs (AMD EPYC).", "VASP, vdW-DF-cx relaxation (6 atoms, 24 k-points, 3 steps): 56 s on 16 vCPUs (AMD EPYC).", "VASP, vdW-DF-cx single point with band energies (6 atoms, 54 k-points, bands at 98 k-points): 55 s on 16 vCPUs (AMD EPYC).", "Together these used 44 vCPU-minutes."]}}